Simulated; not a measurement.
{"series": "Cu(cyclo[CCH2CH2CHCHCH2CH2CH])(hfac)* → Cu(hfac)* + cyclo[CCH2CH2CHCHCH2CH2CH]* (hfac is hexafluoroacetylacetonate, C5HO2F6), on the clean faces of conductors", "what_changes": "the face", "about": "These values are gathered from the members' own records, and the series may have further members that aren't given here. A pair of members is compared in the methods that have both. The methods disagree on it if two put it in opposite orders, each by more than any stated margin, and it's otherwise too close to tell if one is within that margin. Signs are counted likewise. A percentage is null where the mean size is within the margin. Agreement between methods doesn't show that they're right.", "quantities": [{"quantity": "the reaction's energy, in eV", "methods_and_checks": ["Plane-wave PAW DFT. rev-vdW-DF2 made the structures and vibrations, from starts that learned potentials proposed, and r²SCAN+rVV10, optB88-vdW and RPBE are single points on those structures. optB88-vdW is close kin to rev-vdW-DF2, so their agreement shows little, and RPBE has no dispersion, so it binds large fragments too weakly. A star marks what is adsorbed. Each fragment is alone in its cell on a clean face, where a film that grows is crowded and rough. Energies are electronic, with no zero-point energy unless they say so. Against 9 binding energies of H, O and small molecules on Ru, Rh and Ir, derived from measurements, the mean absolute error was 0.33 eV (29% of the mean size) in rev-vdW-DF2, 0.49 (43%) in r²SCAN+rVV10, 0.33 (29%) in optB88-vdW and 0.29 (25%) in RPBE. In rev-vdW-DF2, all of them were too strong. RPBE's error is mostly that of NH₃ and two alkanes, which it binds too weakly or not at all. In rev-vdW-DF2, 7 differences between them of over 0.2 eV (0.61 on average) were 25% off, and 100% had the right sign. So rev-vdW-DF2 missed our pass mark (0.2 eV and 25%, with differences under 50% off and 85% right in sign). Trends between faces are barely tested. No measured case had a halogen, a precursor or a large ligand, or was on Mo or a compound. In all 26 whole reactions that were checked against tabulated enthalpies (of metal halides, carbonyls and RuO₄), all four methods put the way from the gaseous precursor to the film too far uphill, by a mean 1.6 to 1.9 eV a molecule (47% to 57% of the mean size). Their spread doesn't show this error, and how it's shared among the steps is unknown."], "members": [{"member": "θ-CuAl₂(001)", "note": "Cu(cyclo[CCH2CH2CHCHCH2CH2CH])(hfac)* moves an atom of the slab by 0.78 Å, so it doesn't simply lie on the face as that was cut.", "rev-vdW-DF2": -0.54, "r²SCAN+rVV10": -0.46, "optB88-vdW": -0.49, "RPBE": -0.57}, {"member": "θ-CuAl₂(101)", "rev-vdW-DF2": -0.6, "r²SCAN+rVV10": -0.73, "optB88-vdW": -0.47, "RPBE": -1.01}], "agreement": {"margin": 0.05, "all methods but RPBE": {"on_each_member's_sign": {"agree": 2, "disagree": 0}, "on_each_pair's_order": {"agree": 0, "disagree": 0, "too_close_to_tell": 1}}, "all methods": {"on_each_member's_sign": {"agree": 2, "disagree": 0}, "on_each_pair's_order": {"agree": 0, "disagree": 0, "too_close_to_tell": 1}}, "r²SCAN+rVV10 against rev-vdW-DF2": {"on_each_member's_sign": {"agree": 2, "disagree": 0}, "on_each_pair's_order": {"agree": 1, "disagree": 0}, "mean_difference": -0.025, "mean_absolute_difference_as_percent_of_the_mean_size": 18.4, "mean_absolute_difference_in_changes_between_members_as_percent_of_their_mean_size": 350.0}, "optB88-vdW against rev-vdW-DF2": {"on_each_member's_sign": {"agree": 2, "disagree": 0}, "on_each_pair's_order": {"agree": 0, "disagree": 0, "too_close_to_tell": 1}, "mean_difference": 0.09, "mean_absolute_difference_as_percent_of_the_mean_size": 15.8, "mean_absolute_difference_in_changes_between_members_as_percent_of_their_mean_size": 133.3}, "RPBE against rev-vdW-DF2": {"on_each_member's_sign": {"agree": 2, "disagree": 0}, "on_each_pair's_order": {"agree": 1, "disagree": 0}, "mean_difference": -0.22, "mean_absolute_difference_as_percent_of_the_mean_size": 38.6, "mean_absolute_difference_in_changes_between_members_as_percent_of_their_mean_size": 633.3}}}, {"quantity": "the barrier, as the rise from the reactants to the highest of them, the top and the products, in eV", "methods_and_checks": ["Plane-wave PAW DFT. rev-vdW-DF2 made the structures and vibrations, from starts that learned potentials proposed, and r²SCAN+rVV10, optB88-vdW and RPBE are single points on those structures. optB88-vdW is close kin to rev-vdW-DF2, so their agreement shows little, and RPBE has no dispersion, so it binds large fragments too weakly. A star marks what is adsorbed. Each fragment is alone in its cell on a clean face, where a film that grows is crowded and rough. Energies are electronic, with no zero-point energy unless they say so. Against 15 barriers of small molecules on Ru, Rh, Ir and NiAl, derived from measurements (three are those of functionals that match molecular beams, one of them RPBE), the mean absolute error was 0.41 eV (46% of the mean size) in rev-vdW-DF2, 0.50 (55%) in r²SCAN+rVV10, 0.35 (39%) in optB88-vdW and 0.16 (18%) in RPBE. On average rev-vdW-DF2 put the 7 from the gas 0.56 eV (77%) too low, the 5 splittings on the surface 0.29 eV (31%) too low and the 3 recombinations 0.28 eV (22%) too high. In rev-vdW-DF2, 29 differences between them of over 0.2 eV (0.87 on average) were 58% off, and 86% had the right sign. So rev-vdW-DF2 missed our pass mark (0.2 eV and 25%, with differences under 50% off and 85% right in sign). RPBE met it. Trends between faces are barely tested. No measured case had a halogen, a precursor or a large ligand, or was on Mo or a silicide. In all 26 whole reactions that were checked against tabulated enthalpies (of metal halides, carbonyls and RuO₄), all four methods put the way from the gaseous precursor to the film too far uphill, by a mean 1.6 to 1.9 eV a molecule (47% to 57% of the mean size). Their spread doesn't show this error, and how it's shared among the steps is unknown."], "members": [{"member": "θ-CuAl₂(001)", "note": "Cu(cyclo[CCH2CH2CHCHCH2CH2CH])(hfac)* moves an atom of the slab by 0.78 Å, so it doesn't simply lie on the face as that was cut. On a rigid slab the saddle has no imaginary mode, so its lowest one is left out of the rates.", "rev-vdW-DF2": 1.08, "r²SCAN+rVV10": 1.23, "optB88-vdW": 1.01, "RPBE": 1.11}, {"member": "θ-CuAl₂(101)", "note": "On a rigid slab the saddle has no imaginary mode, so its lowest one is left out of the rates. ", "rev-vdW-DF2": 0.28, "r²SCAN+rVV10": 0.22, "optB88-vdW": 0.34, "RPBE": 0.04}], "agreement": {"margin": 0.05, "all methods but RPBE": {"on_each_member's_sign": {"agree": 2, "disagree": 0}, "on_each_pair's_order": {"agree": 1, "disagree": 0}}, "all methods": {"on_each_member's_sign": {"agree": 1, "disagree": 0, "too_close_to_tell": 1}, "on_each_pair's_order": {"agree": 1, "disagree": 0}}, "r²SCAN+rVV10 against rev-vdW-DF2": {"on_each_member's_sign": {"agree": 2, "disagree": 0}, "on_each_pair's_order": {"agree": 1, "disagree": 0}, "mean_difference": 0.045, "mean_absolute_difference_as_percent_of_the_mean_size": 15.4, "mean_absolute_difference_in_changes_between_members_as_percent_of_their_mean_size": 26.2}, "optB88-vdW against rev-vdW-DF2": {"on_each_member's_sign": {"agree": 2, "disagree": 0}, "on_each_pair's_order": {"agree": 1, "disagree": 0}, "mean_difference": -0.005, "mean_absolute_difference_as_percent_of_the_mean_size": 9.6, "mean_absolute_difference_in_changes_between_members_as_percent_of_their_mean_size": 16.3}, "RPBE against rev-vdW-DF2": {"on_each_member's_sign": {"agree": 1, "disagree": 0, "too_close_to_tell": 1}, "on_each_pair's_order": {"agree": 1, "disagree": 0}, "mean_difference": -0.105, "mean_absolute_difference_as_percent_of_the_mean_size": 19.9, "mean_absolute_difference_in_changes_between_members_as_percent_of_their_mean_size": 33.8}}}]}